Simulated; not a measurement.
{"formula": "KCrAs2O7", "space_group": "P-1", "property": "relaxed structure and formation energy", "method": {"name": "r²SCAN+U (U = 1 eV on Cr)", "program": "dft", "known_error": "On oxides and halides with a U in our tests, it missed measured formation enthalpies by 0.03 eV per atom and volumes by 1% on average. Its competing phases and elements may have used any of our builds. Put on one zero, their energies agreed within 0.13 meV per atom in nine of ten, but about one magnetic run in fifty ended in another state."}, "notes": ["A learned potential took the relaxation's first steps, and DFT finished it. No distortion of lower symmetry was looked for, except any that an order of spins or orbitals brings, so the crystal may be unstable against one.", "The hull is built from a list of measured and predicted phases of these elements, in the same method. Most of those were relaxed by a learned potential and then loosely by DFT, which in a few left the potential's cell as it was.", "The energies of the metals with a U, and of O₂, F₂ and Cl₂, each have a shift that is fitted to measured formation enthalpies.", "A label such as K1 counts that element's sites, in the structure's order.", "The formation energy is relative to bcc K, Cr's fitted energy, black As (not its usual form) and O₂'s fitted energy.", "Our list of phases has no other structure of this formula, so none was compared.", "In our tests on oxides, the gap in r²SCAN with a U missed measured ones by 0.5 eV on average, and was about as often too wide as too narrow.", "r²SCAN+U can choose the wrong magnetic order, or give one to a crystal that really has none."], "structure": {"cell": {"a": 6.321, "b": 6.424, "c": 8.172, "alpha": 96.17, "beta": 104.29, "gamma": 103.95}, "sites": [["K", "1a", 0, 0, 0], ["K", "1b", 0, 0, 0.5], ["Cr", "2i", 0.376, 0.6934, 0.2252], ["As", "2i", 0.1734, 0.4638, 0.8094], ["As", "2i", 0.4834, 0.2477, 0.3336], ["O", "2i", 0.0907, 0.6975, 0.2824], ["O", "2i", 0.2067, 0.6506, 0.978], ["O", "2i", 0.2321, 0.6129, 0.6468], ["O", "2i", 0.3112, 0.3771, 0.2214], ["O", "2i", 0.333, 0.2894, 0.8312], ["O", "2i", 0.4272, 1.0059, 0.2122], ["O", "2i", 0.4465, 0.2376, 0.5283]], "relaxed_in": "r²SCAN+U (U = 1 eV on Cr)", "before_relaxation": {"source": "a guess, made by putting other elements into another crystal's structure, and relaxing or resizing it with learned potentials", "space_group": "P-1", "cell": {"a": 6.386, "b": 6.485, "c": 8.293, "alpha": 96.47, "beta": 104.16, "gamma": 103.77}, "sites": [["K", "1a", 0, 0, 0], ["K", "1b", 0, 0, 0.5], ["Cr", "2i", 0.3715, 0.6867, 0.2281], ["As", "2i", 0.1788, 0.4669, 0.8108], ["As", "2i", 0.4821, 0.2431, 0.3319], ["O", "2i", 0.0852, 0.689, 0.2809], ["O", "2i", 0.2151, 0.6459, 0.9847], ["O", "2i", 0.2365, 0.6307, 0.6592], ["O", "2i", 0.3125, 0.3725, 0.2195], ["O", "2i", 0.3342, 0.2893, 0.8195], ["O", "2i", 0.4108, 0.9959, 0.2161], ["O", "2i", 0.4559, 0.2461, 0.5286]]}}, "values": {"formation_energy_eV_per_atom": -1.829, "energy_above_hull_meV_per_atom": 0, "band_gap_eV": 3.36, "gap_is_direct": false, "least_direct_gap_eV": 3.39, "density_g_per_cm3": 3.82, "volume_Å3_per_atom": 13.96, "magnetic_order": "antiferromagnetic", "kind_of_order_is_decided_in_this_method": true, "net_moment_μB_per_formula_unit": 0.0, "dimensions_of_bonding": 3, "is_polar": false, "nearest_neighbours_Å": {"As–O": 1.66, "Cr–O": 1.97, "K–O": 2.75}, "neighbours": {"K1": "10 O at 2.82 to 3.21 Å", "K2": "8 O at 2.75 to 3.36 Å [4 more O at 3.80 to 3.81 Å]", "Cr": "6 O (2 at 1.97, 2 at 1.98 and 2 at 1.99 Å) [CrO₆ octahedron, angles 84 to 93°]", "As1 and As2": "4 O at 1.66 to 1.78 Å [AsO₄ tetrahedron, angles 103 to 119°]", "O1": "1 As at 1.67 Å, 1 Cr at 1.98 Å (As–O–Cr 129°) and 2 K at 2.75 and 3.21 Å", "O2, O4, O6 and O7": "1 As at 1.66 to 1.68 Å, 1 Cr at 1.97 to 1.99 Å (As–O–Cr 126 to 142°) and 1 K at 2.81 to 2.87 Å", "O3": "2 As at 1.76 and 1.78 Å (119° apart) and 1 K at 3.36 Å", "O5": "1 As at 1.67 Å, 1 Cr at 1.98 Å (As–O–Cr 129°) and 2 K at 3.07 and 3.14 Å"}, "shortest_distances_of_other_pairs_Å": {"K–As": 3.45, "K–Cr": 3.71}, "lowest_mixture_of_other_formulas": [{"formula": "CrAsO4", "space_group": "Pbcn", "share_of_atoms": 0.545, "formation_energy_eV_per_atom": -1.836, "structure_is_from": "our own calculations"}, {"formula": "KAsO3", "space_group": "Pbcn", "share_of_atoms": 0.455, "formation_energy_eV_per_atom": -1.759, "structure_is_from": "the Materials Project"}], "energy_above_that_mixture_meV_per_atom": -27}, "notes_on_the_results": {"notes": ["The lowest orders that were compared lie within 1 meV per magnetic atom of each other, so in this method the crystal would order only below about 10 K, if at all, unless other pairs of spins couple more strongly.", "Through its 6 O, Cr shares corners with 6 As. Through its 4 O, each As shares corners with 3 Cr and 1 As (As–O–As 119°). That count leaves out K.", "Occupations of the d shells' natural orbitals, out of 1 for each spin, with U = 1 eV on Cr: Cr, majority 0.97 × 3, 0.28, 0.27 and minority 0.23, 0.22, 0.09, 0.08 × 2.", "The band gap is indirect, from the zone-boundary point k = (0, 0, 0.5) to Γ. The least direct gap lies at Γ. Here k is in the reciprocal axes of the conventional cell."]}, "run_times": {"relaxation_and_ground_state": ["The learned potential PET-OMat, first guess at the structure, which DFT may not use (22 atoms): 16 s on 4 vCPUs (Intel Xeon).", "r²SCAN+U single point, 26 runs (spin-polarised): from 8 s (44 atoms, 12 k-points, light settings) to 51 s (22 atoms, 120 k-points) on 16 vCPUs, summing to 6.4 min.", "r²SCAN+U single point (22 atoms, 24 k-points, light settings): 21 s on 4 vCPUs (Intel Xeon).", "r²SCAN+U relaxation (22 atoms, 36 k-points, spin-polarised, 6 steps): 31 s on 16 vCPUs (Intel Xeon).", "r²SCAN+U single point with band energies, 2 runs (22 atoms, 120 k-points, spin-polarised): 71 s (bands at 29 k-points) and 1.8 min (bands at 154 k-points) on 16 vCPUs (Intel Xeon).", "Together these used 2.7 vCPU-hours."]}}